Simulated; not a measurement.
{"formula": "NdAlGe", "space_group": "I4_1md", "property": "sound speeds, the Debye temperature, and rough estimates of the thermal conductivity", "method": {"name": "Christoffel's equation for sound, starting from the crystal as relaxed in optB86b-vdW", "program": "VASP 6.6.1", "run_in": "optB86b-vdW", "by_quantity": ["Debye temperature, longitudinal speed of sound, transverse speed of sound: optB86b-vdW, from the elastic constants"], "in_general": "The elastic constants, from strained cells in the ground state's own method, give the speeds and the Debye temperature. Cahill's model gives the conductivity of a glass, and Slack's formula a rough one for the crystal, with no scattering calculated and the anharmonicity guessed from Poisson's ratio. In our test on 51 measured crystals, with r²SCAN's elastic constants, Slack's was typically off by a factor of 2.6, either way. The ground state's own program gives the stresses. Our own scripts fit the elastic constants to them, and apply the published formulas.", "caveats": ["Our PAW files hold the 4f electrons of Nd in the core, as those of a trivalent ion, so its 4f moments and levels are left out unless a method treats that shell by name."]}, "values": {"longitudinal_sound_speed_of_a_polycrystal_in_km/s": 5.04, "shear_sound_speed_of_a_polycrystal_in_km/s": 3.02, "Debye_mean_of_the_sound_speeds_in_km/s": 3.33, "highest_sound_speed_in_any_direction_in_km/s": 5.36, "lowest_sound_speed_in_any_direction_in_km/s": 2.53, "acoustic_impedance_of_a_polycrystal_in_MRayl": 30.9, "Debye_temperature_from_the_elastic_constants_in_K": 353, "least_lattice_thermal_conductivity_at_300_K_by_Cahill's_model_in_W/(m_K)": 0.72, "lattice_thermal_conductivity_at_300_K_by_Slack's_formula_in_W/(m_K)": null}, "structure": {"cell": {"a": 4.24, "c": 14.697}, "sites": [["Nd", "4a", 0, 0, 0], ["Al", "4a", 0, 0, 0.4156], ["Ge", "4a", 0, 0, 0.5814]], "relaxed_in": "optB86b-vdW", "starting_structure": "a calculated one from the Materials Project"}, "notes_on_the_results": {"notes": ["Sound, from the elastic constants by VASP's optB86b-vdW: in a polycrystal 5.04 km/s lengthwise and 3.02 in shear, from a bulk modulus of 81.5 GPa, a shear modulus of 55.9 GPa and a density of 6.13 g/cm³. Its acoustic impedance is 30.9 MRayl.", "The three waves' speeds in km/s are 4.58, 3.43 and 3.13 along a; 5.36, 3.13 and 3.13 along c. Over all directions they range from 2.53 to 5.36.", "Debye temperature: 353 K, from a mean speed of 3.33 km/s, which is over the single crystal's directions and weights the slowest waves most.", "Cahill's model gives 0.72 W/(m K) at 300 K for the conductivity that its lattice would have as a glass, which is roughly the least that it could have.", "In optB86b-vdW it is a metal, whose electrons carry and scatter heat, so Slack's estimate is left out."]}, "run_times": {"this_calculation": ["The learned potential PET-OMat, finite-difference Hessian to precondition DFT's relaxation, 4 runs (6 atoms): 8 to 10 s each on 4 vCPUs (Intel Xeon), summing to 36 s.", "VASP, optB86b-vdW relaxation in a fixed cell for the elastic constants, 4 runs (6 atoms, 16×16×16 k-mesh, 3 steps): 13 to 44 min each on 16 vCPUs (AMD EPYC), summing to 1.8 h.", "Together these used 30 vCPU-hours."]}}